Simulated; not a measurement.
{"compound": "Zn(tBu)2", "formula": "C8H18Zn", "g_per_mol": 179.6, "ligands_with_charges_guessed_from_their_bond_lengths": {"tBu": "C[C-](C)C, bound by 1 C"}, "crystal": "The start is a measured structure (at 100 K, Janusz Lewiński et al., 2007, doi:10.1021/ja067229k; COD 4109162). As it's used here, it's in Pnma and is made of molecules, with 4 C8H18Zn in a primitive cell.", "method": "Plane-wave PAW DFT in VASP 6.6.1, at 520 eV, without spin–orbit coupling. rev-vdW-DF2 relaxed the crystal, with its cell and in its starting symmetry unless a mode at Γ proved clearly unstable, and the free molecule. r²SCAN-D4, r²SCAN+rVV10 and, in all but the dearest crystals, PBE0-D4 are single points on those structures. The compound is taken to stay this crystal and to evaporate whole: melting, other crystal forms, the loss of a ligand and decomposition weren't calculated, so a value doesn't show that it can be sublimed. Each molecule is in a cube that keeps it over 9 Å from its images, with a dipole correction. The crystal's k-mesh is 2×2×2 for its energies, in a primitive cell of 9.5×9.7×10.3 Å, and repeats over at least 10.5 Å for its relaxation. PBE0's exact exchange is cut off at 7 Å in both phases. No larger or smaller molecule was tried in the vapour. Every method shares rev-vdW-DF2's harmonic vibrations. The crystal has no thermal expansion or disorder, which overstates the entropy of sublimation and the pressure. The gas is ideal, with one conformer and any mirror image. Above its melting point the real pressure is the liquid's, which is lower. The vibrations come from finite differences, of 0.007 Å in the gas and 0.015 Å in the crystal, in a cell of 216 atoms at one k-point, with Phonopy and no dipole–dipole correction. Imaginary modes count as real, and none as under 8 cm⁻¹. By our own approximation, each group that can turn has a weak further spring, so that its entropy tends to a free rotor's and doesn't grow without limit.", "known_errors": ["In a check against measurements, rev-vdW-DF2 met our marks for enthalpies and temperatures, but missed our mark for changes between like compounds. They're mostly halides, carbonyls, cyclopentadienyls and β-diketonates, with no amide or alkoxide. Some vibrations, single points and gases' shapes were redone after its first scores.", "On 69 measured crystals the enthalpy's mean error was 13% in rev-vdW-DF2, 13% in r²SCAN-D4, 19% in r²SCAN+rVV10 and 11% in PBE0-D4, with biases of +8%, +3%, +17% and +3%. Part of that is the measurements', as two of one compound differ by 13% on average, in the 39 that have several. In rev-vdW-DF2 the change between 92 like pairs was off by 14 kJ/mol (81% of its mean size), with the right sign in 40 of the 53 changes of 10 kJ/mol or more.", "On 29, the kelvins at which a measured pressure is reached were off by 8%, 12%, 8% and 12%, in that order of methods, and the pressures by a mean 1.0, 1.6, 1.0 and 1.7 powers of ten. For the 16 metal-organics, hypothetical packings included, log10 of the calculated pressure over the measured one averaged +1.2, +1.9, +0.1 and +2.4, and 9 M(acac)3's entropies of sublimation were 12 to 20% too high, which r²SCAN+rVV10's high enthalpies offset.", "Hypothetical packings were off by 24% in 25 enthalpies and 15% in 6 temperatures, in rev-vdW-DF2. The worst temperature, ZrBr4's, was off by -44%.", "A second DFT program, our DFT code, repeated 44 early crystals' static energies on the same structures. It differed by a mean 1.5% in r²SCAN+rVV10, but was always lower in rev-vdW-DF2: by 4 to 7% for compounds with carbon, and by up to 18% for halides.", "In small crystals, 680 eV (six tested) or finer grids (five) moved the static energies by 0.6% at most. Another 3 Å on the least vacuum and the mesh's least repeat (eleven) moved them by up to 0.3%, or 2% in SbI3. A larger cell for the vibrations moved six crystals' entropies by up to 1.6%, and their lowest optical modes by up to 7%, but in 39 whose first cell had forces of over 0.04 eV/Å it moved the entropy by up to 6%, and in 17 of those a low mode by 10 to 58%. ", "For a random 30 early molecules of over 35 atoms, a longer search of the gas's shapes, from another seed, gained at most 0.6 kJ/mol (0.3% of the static energy). "], "spin": {"net_unpaired_electrons": "0", "about": "No other spin of the crystal's own molecule was calculated."}, "sublimation": [{"change": "Zn(tBu)2, crystal → Zn(tBu)2, gas", "static_energy_kJ_per_mol": {"rev-vdW-DF2": 75.2, "r²SCAN-D4": 72.1, "r²SCAN+rVV10": 81.4, "PBE0-D4": 65.6, "range": "15.8 kJ/mol, 21% of their mean size"}, "enthalpy_at_298_K_kJ_per_mol": {"rev-vdW-DF2": 70.8, "r²SCAN-D4": 67.7, "r²SCAN+rVV10": 77.1, "PBE0-D4": 61.3, "range": "15.8 kJ/mol, 23% of their mean size"}, "entropy_at_298_K_and_1_bar_J_per_mol_K": 192, "zero_point_change_kJ_per_mol": -1.9}], "vapour_pressure_over_the_crystal": {"°C": [-25, 25, 75], "log10_Pa": {"r²SCAN-D4": [0.8, 3.2, 4.9], "r²SCAN+rVV10": [-1.2, 1.5, 3.5], "PBE0-D4": [2.1, 4.3, 5.8]}, "K_at_which_it_is_133_Pa_(1_Torr)": {"rev-vdW-DF2": 286, "r²SCAN-D4": 274, "r²SCAN+rVV10": 312, "PBE0-D4": 248, "range": "64 K, 23% of their mean size"}}, "parts_of_the_first_static_energy_kJ_per_mol": {"parting_the_rigid_molecules_in_rev-vdW-DF2": 75.8, "their_relaxing_in_the_gas_in_rev-vdW-DF2": -0.6, "the_D4_term_of_r²SCAN-D4": 43.9, "the_D4_term_of_PBE0-D4": 73.8}, "in_rev-vdW-DF2": {"mean_bonds_Å": {"measured": {"Zn–C": 1.979}, "relaxed_crystal": {"Zn–C": 1.985}, "gas": {"Zn–C": 1.98}}, "crystal": {"density_g_per_cm3": 1.267, "short_contacts_between_molecules_Å": {"H···H": 2.3, "C···H": 2.9, "C···C": 3.67, "Zn···C": 3.76}, "lowest_optical_modes_at_Γ_cm-1": "30 35 38 41 43 44 47 49 49 52 55 55", "space_group": "Pnma", "hall_symbol": "-P 2ac 2n", "cell_Å_and_degrees": [10.263, 9.456, 9.7, 90.0, 90.0, 90.0], "fractional_sites": "Zn 0.0303 0.2500 0.6255; C 0.1090 0.1183 0.8796; C 0.8979 0.2500 0.8907; C 0.1076 0.1186 0.3705; C 0.8960 0.2500 0.3612; C 0.0357 0.2500 0.8299; C 0.0341 0.2500 0.4207; H 0.1142 0.1175 0.9941; H 0.2102 0.1161 0.8412; H 0.0615 0.0190 0.8478; H 0.9032 0.2500 0.0052; H 0.8418 0.1553 0.8602; H 0.1145 0.1190 0.2561; H 0.0577 0.0194 0.4004; H 0.2079 0.1136 0.4107; H 0.8998 0.2500 0.2467; H 0.8396 0.3442 0.3925"}, "gas": {"Zn(tBu)2": {"search": "The learned potential OrbMol-v2 relaxed 16 shaken starts, with any groups turned, and no other isomer tried. DFT relaxed the shape that it has in the crystal's start, and the potential's lowest. They ended within 0.3 kJ/mol.", "ligand_atoms_at_bonding_distance": "Zn has 2 C", "dipole_D": 0.0, "symmetry_within_0.3_Å": {"symmetry_number": 6}, "lowest_modes_cm-1": "6i 45 45 150 150 198 245 245 249 250 282 282", "structure_Å": "Zn 0.000 0.000 0.000; C 0.972 0.398 -2.683; C 0.689 2.472 -1.312; C 2.596 0.918 -0.851; C -1.865 -2.127 0.548; C -2.149 -0.054 1.919; C -0.242 -1.607 2.380; C 1.127 1.003 -1.283; C -1.127 -1.003 1.283; H 1.601 0.954 -3.410; H -0.067 0.449 -3.049; H 1.291 -0.657 -2.721; H 1.315 3.043 -2.029; H -0.359 2.589 -1.633; H 0.796 2.960 -0.329; H 3.236 1.478 -1.565; H 2.966 -0.120 -0.830; H 2.764 1.356 0.146; H -2.500 -2.696 1.260; H -1.173 -2.849 0.084; H -2.530 -1.744 -0.243; H -2.786 -0.607 2.641; H -1.668 0.767 2.476; H -2.823 0.397 1.172; H -0.866 -2.172 3.105; H 0.300 -0.836 2.952; H 0.502 -2.313 1.975"}}}, "doubts": ["Some of these results are doubtful; see the notes after them."], "notes_on_the_results": {"doubts": ["Free Zn(tBu)2 has 1 mode under 15 cm⁻¹ in size. Unless it's only a group's turning, such a mode swings too far in the harmonic model, and each may overstate the pressure two to four times."]}, "run_times": ["r²SCAN single point on a molecule, to choose its spin, in VASP (27 atoms): 48 s on 16 vCPUs (AMD EPYC).", "rev-vdW-DF2 relaxation of a crystal and its cell in VASP (108 atoms): 353 s on 16 vCPUs (AMD EPYC).", "rev-vdW-DF2 force constants of a crystal by finite differences in VASP, 2 runs (216 atoms): 2,665 to 2,799 s each on 32 vCPUs (AMD EPYC).", "phonons and free energies from the force constants, in Phonopy (108 atoms): 4 s on 4 vCPUs (Intel Xeon).", "single points on a crystal, up to r²SCAN+rVV10, in VASP (108 atoms): 178 s on 16 vCPUs (Intel Xeon).", "single points on a crystal, up to PBE0, in VASP (108 atoms): 2,647 s on 16 vCPUs (AMD EPYC).", "rev-vdW-DF2 single point on a molecule in its crystal's shape, in VASP (27 atoms): 80 s on 16 vCPUs (AMD EPYC).", "a search of a molecule's shapes, with the learned potential OrbMol-v2 (27 atoms): 36 s on 8 vCPUs (AMD EPYC).", "rev-vdW-DF2 relaxation of a molecule in VASP, 2 runs (27 atoms): 288 to 352 s each on 16 vCPUs (AMD EPYC).", "rev-vdW-DF2 force constants of a molecule by finite differences in VASP (27 atoms): 1,162 s on 16 vCPUs (AMD EPYC).", "single points on a molecule, up to r²SCAN+rVV10, in VASP (27 atoms): 187 s on 16 vCPUs (AMD EPYC).", "single points on a molecule, up to PBE0, in VASP (27 atoms): 152 s on 16 vCPUs (AMD EPYC)."]}